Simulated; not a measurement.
{"material": "amorphous SiO₂/largely crystalline HfO₂ with an oxide layer of 75% Sr and 25% Sn", "family": "dipole layers between amorphous silica and largely crystalline hafnia", "design": {"dopant": "Sr", "codopant": "Sn", "share": 25}, "added_cations_1e14_per_cm2": {"Sn": 1.81, "Sr": 5.44}, "method": "Learned potentials made this structure. NEP89 quenched the two films, and PET-MAD relaxed them, and then, with every mass set to 25 u, melted the middle of the stack at 5000 K, held it at 3200 K for 4.5 ps, cooled it to 1400 K in 9 ps and then to 100 K, and relaxed it. r²SCAN at 500 eV (PAW, Γ point, dipole correction) then relaxed it for up to 12 steps, towards 0.12 eV/Å. Atoms tagged 0 stayed where the potentials put them, and those tagged 2 moved as one body. The undoped stacks' and crystalline oxides' values were calculated beforehand in the DFT code, with the same PAW files. A threshold shift is the vacuum step of a blank, which is the same stack with a layer of HfO₂, less this stack's.", "check_against_measurements": "This method missed its check: for six elements, differences between mean shifts were 0.32 V off, where 0.25 was allowed and predicting no change gives 0.44. That supports a large change's direction, and not its size. The other quantities are unchecked. No measured shift was compared for Sn. Measured with Sr alone, in other stacks: the most negative of five caps of unknown dose (Kirsch et al., Applied Physics Letters, 2008), whose shifts were 0.25 to 0.6 V in size (Sivasubramani et al., VLSI Symposium 2007).", "limits": "There is no silicon channel, gate metal or fixed charge, and the layer was put at the interface by hand. The potentials have no explicit long-range electrostatics. PET-MAD's energies favour large dipoles more than r²SCAN's do, so it probably exaggerates differences between layers. The slab's free faces can set its gap. The melt's height is fixed by an assumed volume for each oxide, which the added thickness mostly repeats.", "note": "This is one small glass. Its step scatters from glass to glass by 0.6 to 1.2 V, depending on the layer, so only the mean of many is a prediction. A state's shares are as the DFT code divides it among the atoms, and another division would give other shares.", "zero_of_the_shifts": "The blank only adds HfO₂ to HfO₂, which should shift nothing, yet its vacuum step lies 0.26 ± 0.05 V from that of the stack with no layer, for an unknown cause. So the zero of these shifts is unsure by about that much, and those from the blank were mostly more negative than the measured ones.", "threshold_shift_of_all_cells_V": {"mean": -0.89, "standard_error": 0.088, "cells": 121, "mean_from_the_stack_with_no_layer": -0.623}, "r2SCAN": {"vacuum_step_hafnia_less_silica_eV": -0.432, "slab_gap_eV": 3.898, "highest_filled_state_shares": {"Si": 0.0, "O": 0.95, "Hf": 0.04, "Sn": 0.0, "Sr": 0.0}, "lowest_empty_state_shares": {"Si": 0.05, "O": 0.61, "Hf": 0.06, "Sn": 0.23, "Sr": 0.04}, "threshold_shift_V": -0.964, "largest_force_left_eV_per_angstrom": 0.066, "dopants": {"Sn": {"effective_coordination_number": 4.95, "oxygen_bond_angstrom": 2.008, "share_of_its_oxygens_on_Si": 0.7, "share_of_its_oxygens_on_Hf": 0.3}, "Sr": {"effective_coordination_number": 5.84, "oxygen_bond_angstrom": 2.544, "share_of_its_oxygens_on_Si": 0.6, "share_of_its_oxygens_on_Hf": 0.57}}, "Si_O_Si_bridges": 39, "oxygens_on_one_Si": 19, "O_O_bonds": 0}, "structure_from_the_learned_potentials": {"cell_angstrom": [10.5, 10.5, 29.0], "elements": "Si O O Si O O O O O O O O O O Si O O O O Si O Si O Si O O O Si O O Si O Si Si O O O O O Si O O Si Si Si Si Si O O O O O O Si Si O O O Si Si Si Si O O O O O O Si Si O O O O Hf O O Hf Hf O O Hf O O O O O Hf Hf O O Hf Hf O O Hf O O O O O Hf O O O Hf Hf Hf O O Hf O O O Hf O O O O O O O O Hf O Hf Hf Hf Hf O O O O O O O O Hf Hf Hf Hf O O O O O O O O Sn O Sr O Sn Sr O Sr O O Sr Sr Sr", "tags": "100111110011010010000000101011011001100100010100000110010011110011111001221221222221111112221121211121212221121212221122112211212111221212221111111111111111111111", "positions_angstrom": [[5.368, 5.155, 9.939], [6.033, 1.217, 6.335], [3.886, 8.082, 8.651], [1.621, 2.853, 13.883], [2.384, 1.997, 12.74], [1.426, 4.495, 17.729], [10.382, 0.368, 9.78], [8.256, 4.364, 12.414], [4.447, 2.524, 8.061], [1.002, 2.716, 5.298], [1.535, 1.723, 15.031], [8.869, 3.804, 9.777], [8.086, 0.843, 8.021], [1.229, 7.76, 9.555], [3.244, 1.565, 8.591], [6.092, 9.52, 7.867], [3.503, 6.05, 13.261], [9.304, 9.105, 8.07], [6.905, 5.936, 6.063], [1.547, 9.244, 5.902], [5.449, 5.414, 8.314], [9.769, 4.477, 8.531], [0.288, 3.91, 7.43], [2.596, 6.413, 6.025], [5.095, 1.114, 12.086], [10.462, 9.365, 5.623], [8.367, 9.9, 10.44], [6.982, 0.121, 7.037], [6.108, 7.794, 15.009], [5.266, 3.647, 10.45], [2.14, 1.703, 5.913], [8.822, 5.794, 15.044], [2.968, 5.766, 11.738], [4.805, 9.402, 8.838], [7.857, 9.764, 5.969], [6.871, 5.646, 10.481], [1.509, 6.448, 11.652], [8.753, 5.523, 7.84], [1.642, 5.239, 5.427], [3.8, 4.884, 14.378], [5.622, 3.816, 6.162], [9.032, 7.354, 6.006], [8.516, 5.862, 6.276], [4.666, 10.059, 11.788], [4.952, 2.414, 6.511], [9.954, 9.888, 11.134], [9.152, 8.893, 6.434], [4.192, 6.049, 6.005], [2.104, 0.169, 5.361], [2.278, 7.878, 5.32], [9.487, 4.816, 5.415], [2.86, 1.944, 10.088], [9.231, 6.298, 10.962], [5.515, 5.344, 6.678], [2.284, 7.912, 8.402], [5.366, 9.503, 10.363], [2.138, 6.531, 7.58], [2.01, 1.713, 7.549], [8.996, 10.392, 8.986], [0.338, 6.784, 10.543], [8.834, 3.078, 17.142], [8.306, 4.941, 10.938], [3.814, 0.082, 8.429], [1.738, 9.137, 7.505], [0.356, 5.312, 9.503], [10.126, 0.263, 12.466], [4.22, 6.099, 10.681], [3.15, 9.705, 11.917], [5.654, 9.286, 14.492], [0.465, 4.179, 5.84], [3.65, 2.209, 5.563], [10.308, 8.366, 11.307], [7.308, 10.033, 23.636], [2.06, 3.022, 23.653], [7.289, 8.195, 19.463], [2.06, 10.026, 23.641], [4.503, 6.519, 23.702], [4.81, 6.368, 17.568], [5.932, 3.022, 22.161], [9.747, 3.026, 23.699], [7.307, 3.029, 23.629], [0.687, 10.027, 22.169], [9.749, 6.529, 23.693], [0.731, 10.064, 20.088], [8.586, 6.672, 19.357], [6.16, 9.998, 19.998], [3.36, 2.697, 19.537], [4.903, 3.193, 18.391], [7.293, 1.078, 19.41], [2.06, 6.529, 23.651], [4.504, 3.017, 23.697], [0.689, 3.028, 22.178], [2.104, 4.611, 19.593], [7.677, 3.338, 16.021], [10.073, 4.777, 21.884], [1.738, 2.802, 16.721], [2.096, 8.274, 21.689], [8.76, 1.61, 17.895], [6.104, 6.531, 20.089], [3.779, 2.682, 16.782], [7.344, 8.276, 21.684], [7.431, 5.012, 19.546], [10.071, 8.278, 21.878], [1.232, 6.482, 19.9], [2.099, 4.779, 21.696], [8.602, 8.277, 23.266], [3.352, 1.269, 23.274], [9.942, 10.084, 17.547], [3.424, 7.686, 18.15], [7.346, 4.784, 21.68], [1.935, 1.189, 19.642], [4.503, 10.019, 23.7], [8.856, 4.181, 18.337], [9.749, 10.027, 23.692], [8.599, 1.277, 23.263], [7.343, 1.278, 21.678], [0.798, 8.67, 17.873], [9.939, 0.016, 15.58], [10.072, 1.28, 21.879], [4.816, 1.27, 21.878], [3.178, 10.153, 19.343], [4.66, 3.705, 13.608], [4.821, 4.773, 21.887], [3.352, 8.269, 23.275], [5.958, 1.443, 17.973], [8.914, 3.826, 14.309], [8.599, 4.777, 23.266], [2.032, 8.44, 19.429], [5.934, 10.023, 22.167], [0.889, 3.02, 20.11], [2.339, 4.102, 14.715], [8.489, 9.869, 18.995], [2.096, 1.282, 21.69], [4.82, 8.271, 21.884], [6.19, 4.814, 17.951], [7.309, 6.528, 23.645], [8.923, 8.332, 16.792], [0.69, 6.528, 22.175], [5.938, 6.523, 22.172], [3.355, 4.77, 23.28], [8.742, 0.174, 14.091], [6.852, 10.333, 14.918], [8.502, 8.663, 13.574], [3.898, 5.06, 18.821], [1.089, 1.21, 17.768], [5.629, 9.192, 12.841], [4.282, 9.861, 15.09], [8.151, 2.025, 13.843], [6.429, 3.038, 19.973], [4.011, 2.736, 11.7], [6.182, 7.879, 17.824], [0.676, 2.721, 10.93], [10.129, 3.289, 16.127], [8.081, 7.595, 15.202], [2.023, 10.093, 13.898], [0.2, 3.398, 13.346], [4.692, 9.844, 17.611], [2.636, 4.206, 11.527], [4.334, 5.539, 15.754], [5.809, 2.075, 15.089], [7.346, 7.952, 11.506], [10.239, 6.3, 17.618]]}, "structure_after_r2SCAN": {"cell_angstrom": [10.5, 10.5, 29.0], "elements": "Si O O Si O O O O O O O O O O Si O O O O Si O Si O Si O O O Si O O Si O Si Si O O O O O Si O O Si Si Si Si Si O O O O O O Si Si O O O Si Si Si Si O O O O O O Si Si O O O O Hf O O Hf Hf O O Hf O O O O O Hf Hf O O Hf Hf O O Hf O O O O O Hf O O O Hf Hf Hf O O Hf O O O Hf O O O O O O O O Hf O Hf Hf Hf Hf O O O O O O O O Hf Hf Hf Hf O O O O O O O O Sn O Sr O Sn Sr O Sr O O Sr Sr Sr", "tags": "100111110011010010000000101011011001100100010100000110010011110011111001221221222221111112221121211121212221121212221122112211212111221212221111111111111111111111", "positions_angstrom": [[5.359, 5.03, 9.938], [6.033, 1.217, 6.335], [3.886, 8.082, 8.651], [1.508, 2.474, 13.783], [2.3, 1.784, 12.574], [1.248, 3.807, 17.547], [10.345, 0.28, 9.824], [8.112, 3.856, 12.318], [4.447, 2.524, 8.061], [1.002, 2.716, 5.298], [1.431, 1.246, 14.825], [8.926, 3.677, 9.706], [8.086, 0.843, 8.021], [1.33, 7.706, 9.632], [3.244, 1.565, 8.591], [6.092, 9.52, 7.867], [3.434, 5.77, 13.31], [9.304, 9.105, 8.07], [6.905, 5.936, 6.063], [1.547, 9.244, 5.902], [5.449, 5.414, 8.314], [9.769, 4.477, 8.531], [0.288, 3.91, 7.43], [2.596, 6.413, 6.025], [4.996, 0.923, 12.154], [10.462, 9.365, 5.623], [8.288, 9.86, 10.425], [6.982, 0.121, 7.037], [6.005, 7.216, 14.676], [5.214, 3.513, 10.417], [2.14, 1.703, 5.913], [8.648, 5.17, 14.986], [2.946, 5.626, 11.753], [4.805, 9.402, 8.838], [7.857, 9.764, 5.969], [6.9, 5.435, 10.466], [1.504, 6.375, 11.687], [8.753, 5.523, 7.84], [1.642, 5.239, 5.427], [3.67, 4.517, 14.357], [5.622, 3.816, 6.162], [9.032, 7.354, 6.006], [8.516, 5.862, 6.276], [4.645, 9.867, 11.78], [4.952, 2.414, 6.511], [9.875, 9.711, 11.082], [9.152, 8.893, 6.434], [4.192, 6.049, 6.005], [2.104, 0.169, 5.361], [2.278, 7.878, 5.32], [9.487, 4.816, 5.415], [2.835, 1.875, 10.075], [9.301, 5.93, 11.175], [5.515, 5.344, 6.678], [2.284, 7.912, 8.402], [5.384, 9.463, 10.338], [2.138, 6.531, 7.58], [2.01, 1.713, 7.549], [8.95, 10.373, 8.998], [0.34, 6.671, 10.543], [8.651, 2.341, 17.006], [8.296, 4.671, 10.978], [3.814, 0.082, 8.429], [1.738, 9.137, 7.505], [0.342, 5.353, 9.441], [10.132, -0.211, 12.53], [4.24, 5.976, 10.728], [3.145, 9.434, 11.868], [5.595, 8.768, 14.383], [0.465, 4.179, 5.84], [3.65, 2.209, 5.563], [10.026, 8.13, 11.022], [7.039, 9.269, 23.444], [1.792, 2.258, 23.462], [7.099, 7.478, 19.286], [1.792, 9.263, 23.45], [4.235, 5.755, 23.511], [4.678, 5.671, 17.65], [5.664, 2.258, 21.97], [9.479, 2.262, 23.508], [7.039, 2.266, 23.438], [0.419, 9.264, 21.978], [9.481, 5.765, 23.502], [0.418, 9.31, 19.849], [8.348, 5.919, 19.2], [5.917, 9.247, 19.806], [3.044, 1.906, 19.178], [4.693, 2.452, 18.187], [7.055, 0.335, 19.24], [1.791, 5.765, 23.46], [4.235, 2.253, 23.506], [0.421, 2.264, 21.987], [1.867, 3.859, 19.42], [7.51, 2.65, 15.883], [9.804, 4.013, 21.692], [1.577, 2.082, 16.629], [1.828, 7.511, 21.498], [8.557, 0.878, 17.76], [5.827, 5.786, 19.829], [3.628, 2.034, 16.521], [7.076, 7.512, 21.493], [7.218, 4.247, 19.376], [9.802, 7.514, 21.686], [0.965, 5.718, 19.734], [1.831, 4.016, 21.505], [8.334, 7.513, 23.075], [3.083, 0.506, 23.083], [9.792, 9.332, 17.495], [3.25, 6.954, 18.126], [7.077, 4.021, 21.489], [1.679, 0.42, 19.471], [4.234, 9.256, 23.508], [8.665, 3.43, 18.215], [9.48, 9.263, 23.501], [8.33, 0.513, 23.072], [7.074, 0.514, 21.486], [0.636, 7.877, 17.676], [9.879, -0.625, 15.546], [9.803, 0.516, 21.688], [4.548, 0.506, 21.687], [2.924, 9.388, 19.252], [4.582, 3.402, 13.555], [4.553, 4.009, 21.695], [3.083, 7.505, 23.084], [5.739, 0.699, 17.797], [8.748, 3.218, 14.205], [8.331, 4.013, 23.075], [1.79, 7.667, 19.282], [5.665, 9.259, 21.976], [0.629, 2.262, 19.919], [2.213, 3.716, 14.601], [8.273, 9.14, 18.886], [1.827, 0.518, 21.498], [4.551, 7.507, 21.693], [6.005, 4.031, 17.777], [7.041, 5.764, 23.454], [8.723, 7.67, 16.686], [0.422, 5.764, 21.983], [5.67, 5.759, 21.981], [3.086, 4.006, 23.088], [8.662, -0.406, 14.099], [6.796, 9.739, 14.952], [8.466, 8.124, 13.502], [3.717, 4.275, 18.793], [0.932, 0.438, 17.57], [5.647, 8.948, 12.738], [4.2, 9.309, 14.963], [8.045, 1.418, 13.677], [6.165, 2.282, 19.804], [3.972, 2.59, 11.692], [6.013, 7.214, 17.627], [0.661, 2.632, 10.853], [9.958, 2.572, 16.014], [7.932, 6.982, 15.055], [1.918, 9.572, 13.816], [0.066, 2.985, 13.27], [4.458, 9.125, 17.5], [2.595, 4.088, 11.452], [4.187, 5.058, 15.773], [5.608, 1.478, 14.873], [7.358, 7.726, 11.364], [10.004, 5.557, 17.431]]}, "run_times": ["melt and quench of 2 cells with the learned potential PET-MAD, 64 runs (162 atoms): 2,131 to 4,715 s each on 4 vCPUs (AMD EPYC, Intel Xeon).", "r²SCAN relaxation, 127 runs (162 atoms): 116 to 2,075 s each on 16 vCPUs (AMD EPYC, Intel Xeon).", "HSE06 single point, 3 runs (162 atoms): 518 to 958 s each on 16 vCPUs (AMD EPYC)."]}